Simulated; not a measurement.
{"formula": "TaSi", "space_group": "Immm", "property": "surface energy and work function", "of": {"face": "(1 0 1)", "termination": "Ta, with 2 Si at 0.94 Å beneath it as cut"}, "method": {"name": "r²SCAN on a slab", "program": "dft", "known_error": "In our r²SCAN tests, work functions were 0.2 eV too low on average and up to 0.7 (37 faces of 16 crystals), and five elements' mean surface energies within 21% of measurement; compounds' are untested."}, "notes": ["The surface stress is rough: in our test on one face of a metal, it went from 0.8 to 1.9 N/m with the mesh and the thickness.", "The cut breaks 23.7 Ta–Ta (3.06 to 3.39 Å) and 19.0 Ta–Si (2.62 Å) bonds per nm², for the two new faces together.", "The slab is bare and stoichiometric. A learned potential (PET-OMat) chose its cut and starting positions, from which r²SCAN relaxed it. A reconstruction may have been missed, and no other thickness was tried.", "The values leave out spin–orbit coupling."], "values": {"surface_energy_J_per_m2": 2.87, "work_function_eV": 3.34, "tensile_surface_stress_averaged_over_directions_N_per_m": -1.8, "outer_atoms_move_out_from_slab_middle_A": {"Ta": -0.34}}, "structure": {"cell": {"a": 3.387, "b": 4.967, "c": 7.782}, "sites": [["Ta", "4i", 0, 0, 0.3034], ["Si", "4g", 0, 0.2393, 0]], "relaxed_in": "r²SCAN", "starting_structure": "a calculated one from the Alexandria database", "slab": {"atoms": 20, "thickness_A": 15.5, "surface_cell": {"a": 4.92, "b": 4.92, "gamma": 119.3}}}, "ground_state": {"method": "r²SCAN", "program": "dft", "energy_above_hull_meV_per_atom": 91, "magnetic_order": "none"}, "run_times": {"this_property": ["The learned potential PET-OMat, first guess at the structure, which DFT may not use (4 atoms): 10 s on 4 vCPUs (AMD EPYC).", "The learned potential PET-OMat, screening and relaxations of candidate slabs, 3 runs (at most 112 atoms): from 32 s (1 face) to 76 s (12 faces) on 16 vCPUs, summing to 2.9 min.", "r²SCAN relaxation in a fixed cell, 2 runs (cell with vacuum, 5 steps): 18 s (16 atoms, 121 k-points) and 18 s (20 atoms, 64 k-points) on 16 vCPUs (AMD EPYC).", "r²SCAN single point, 2 runs (cell with vacuum): 18 s (20 atoms, 121 k-points) and 19 s (16 atoms, 256 k-points) on 16 vCPUs (AMD EPYC).", "r²SCAN single point, 4 runs: from 15 s (4 atoms, 2,541 k-points) to 74 s (24 atoms, 121 k-points, cell with vacuum) on 4 vCPUs (Intel Xeon), summing to 2.3 min.", "r²SCAN relaxation in a fixed cell (24 atoms, 64 k-points, cell with vacuum, 6 steps): 77 s on 4 vCPUs (Intel Xeon 6975P-C).", "Together these used 80 vCPU-minutes.", "These runs were for 3 cuts of its faces together."]}}